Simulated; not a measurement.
{"material": "CuZn(110) on PtSi(011) (MnP structure)", "family": "metal films on silicides and a germanide", "design": {"metal": "CuZn(110)", "substrate": "PtSi(011)"}, "interface": "CuZn(110) on PtSi(011) (MnP structure)", "metal_structure": "caesium chloride", "model": "A clean film on a clean face, at 0 K. It is strained to a common cell with at least six of its atoms to a layer, and never to a smaller one or a multiple of that, even where the two lattices match, so it usually meets the face at many different sites. The work of adhesion is the work to part them, or twice the metal's surface energy if that is less. The contact angle follows from it by the Young–Dupré equation.", "method": "r²SCAN+rVV10 with PAW at 450 eV, in the DFT code. The learned potential PET-MAD searched for the face's reconstruction and the film's placing, and DFT relaxed the lowest that it found, with the ceramic's lower half held and the film's outer layers rigid. There is no dipole correction. Each material's crystal and surface energy, and an insulator's band edges, were calculated once beforehand, and aren't among this design's timed runs.", "check_against_measurements": {"summary": "No measurement of wetting was found for these crystals, so the values are unchecked. On insulating oxides and halides, the same method's changes were 0.73 J/m² off, against 0.84 for predicting none.", "properties": {}}, "warnings": ["The film is perfectly ordered, and none of its elements is let gather at a face. Its contact angle is only formal."], "work_of_adhesion_J_per_m2": 2.28, "work_to_part_J_per_m2": 2.28, "work_to_part_before_sides_relax_J_per_m2": 2.54, "work_to_part_by_PET_MAD_J_per_m2": 1.79, "given_back_as_sides_relax_J_per_m2": {"film": 0.17, "ceramic": 0.08}, "contact_angle_degrees": 66, "metal_surface_energy_J_per_m2": 1.61, "ceramic_surface_energy_mean_of_both_faces_J_per_m2": 1.5, "first_layer_above_highest_ceramic_atom_angstrom": 1.83, "first_layer_to_nearest_ceramic_atom": {"Cu–Si": {"least_angstrom": 2.21, "mean_angstrom": 2.57, "film_atoms": 10, "film_atoms_near_the_least": 7, "near_means_within_angstrom": 0.35}, "Cu–Pt": {"least_angstrom": 2.76, "mean_angstrom": 2.99, "film_atoms": 10, "film_atoms_near_the_least": 8, "near_means_within_angstrom": 0.35}, "Zn–Si": {"least_angstrom": 2.27, "mean_angstrom": 2.69, "film_atoms": 10, "film_atoms_near_the_least": 6, "near_means_within_angstrom": 0.35}, "Zn–Pt": {"least_angstrom": 2.76, "mean_angstrom": 3.06, "film_atoms": 10, "film_atoms_near_the_least": 8, "near_means_within_angstrom": 0.35}}, "in_the_top_angstrom_of_a_cell_of_the_bare_face": "2 Si and 2 Pt", "area_angstrom2": 116.6, "film_principal_strains": [0.0131, -0.0362], "angle_as_laid_between_film_shortest_in_plane_bond_and_face_shortest_repeat_degrees": 56.1, "k_mesh": [5, 2, 1], "crystals": ["PtSi is indexed in Pnma, with a = 5.602 Å, b = 3.598 Å, c = 5.934 Å, as DFT relaxed it. It started from the Crystallography Open Database's entry 2106969, which PET-MAD relaxed first.", "CuZn is indexed in Pm-3m, with a = 2.906 Å, as DFT relaxed it. It started from the Crystallography Open Database's entry 9008814, which PET-MAD relaxed first."], "structure_relaxed_by_PET_MAD": {"cell_angstrom": [[5.602, 0.0, 0.0], [0.0, 20.82, 0.0], [0.0, 0.0, 27.132]], "elements": ["Si", "Si", "Si", "Si", "Si", "Si", "Pt", "Pt", "Pt", "Pt", "Pt", "Pt", "Pt", "Pt", "Pt", "Pt", "Pt", "Pt", "Si", "Si", "Si", "Si", "Si", "Si", "Si", "Si", "Si", "Si", "Si", "Si", "Pt", "Pt", "Pt", "Pt", "Pt", "Pt", "Pt", "Pt", "Pt", "Pt", "Pt", "Pt", "Si", "Si", "Si", "Si", "Si", "Si", "Si", "Si", "Si", "Si", "Si", "Si", "Pt", "Pt", "Pt", "Pt", "Pt", "Pt", "Pt", "Pt", "Pt", "Pt", "Pt", "Pt", "Si", "Si", "Si", "Si", "Si", "Si", "Zn", "Zn", "Zn", "Zn", "Zn", "Zn", "Zn", "Zn", "Zn", "Zn", "Cu", "Cu", "Cu", "Cu", "Cu", "Cu", "Cu", "Cu", "Cu", "Cu", "Zn", "Zn", "Zn", "Zn", "Zn", "Zn", "Zn", "Zn", "Zn", "Zn", "Cu", "Cu", "Cu", "Cu", "Cu", "Cu", "Cu", "Cu", "Cu", "Cu", "Zn", "Zn", "Zn", "Zn", "Zn", "Zn", "Zn", "Zn", "Zn", "Zn", "Cu", "Cu", "Cu", "Cu", "Cu", "Cu", "Cu", "Cu", "Cu", "Cu", "Zn", "Zn", "Zn", "Zn", "Zn", "Zn", "Zn", "Zn", "Zn", "Zn", "Cu", "Cu", "Cu", "Cu", "Cu", "Cu", "Cu", "Cu", "Cu", "Cu"], "positions_angstrom": [[1.821, 2.981, 5.501], [1.821, 9.921, 5.501], [1.821, 16.861, 5.501], [0.982, 6.449, 5.5], [0.982, 13.389, 5.5], [0.982, 20.329, 5.5], [2.788, 5.042, 6.463], [2.788, 11.982, 6.463], [2.788, 18.921, 6.463], [0.016, 1.569, 6.464], [0.016, 8.509, 6.464], [0.016, 15.449, 6.464], [0.04, 4.416, 6.581], [0.04, 11.356, 6.581], [0.04, 18.296, 6.581], [2.764, 0.948, 6.579], [2.764, 7.888, 6.579], [2.764, 14.827, 6.579], [3.812, 2.991, 7.358], [3.812, 9.931, 7.358], [3.812, 16.871, 7.358], [4.593, 6.46, 7.358], [4.593, 13.4, 7.358], [4.593, 20.34, 7.358], [1.74, 4.65, 8.529], [1.74, 11.59, 8.529], [1.74, 18.53, 8.529], [1.061, 1.18, 8.53], [1.061, 8.12, 8.53], [1.061, 15.06, 8.53], [2.769, 6.689, 9.333], [2.769, 13.629, 9.333], [2.769, 20.568, 9.333], [0.032, 3.218, 9.333], [0.032, 10.158, 9.333], [0.032, 17.098, 9.333], [5.562, 6.11, 9.608], [5.56, 13.061, 9.602], [5.582, 20.007, 9.652], [2.844, 2.65, 9.611], [2.826, 9.59, 9.634], [2.84, 16.524, 9.641], [3.808, 4.699, 10.514], [3.798, 11.645, 10.502], [3.856, 18.581, 10.455], [4.603, 1.237, 10.523], [4.559, 8.164, 10.434], [4.588, 15.107, 10.516], [1.796, 6.436, 11.622], [1.82, 13.356, 11.61], [1.809, 20.291, 11.638], [0.994, 2.951, 11.609], [0.993, 9.876, 11.602], [1.016, 16.844, 11.653], [2.851, 1.552, 12.349], [2.771, 8.528, 12.521], [2.858, 15.414, 12.487], [5.545, 5.024, 12.402], [5.56, 11.95, 12.304], [5.641, 18.925, 12.604], [5.651, 0.949, 12.73], [5.574, 7.829, 12.547], [5.658, 14.764, 12.696], [2.74, 4.389, 12.698], [2.747, 11.327, 12.706], [2.848, 18.241, 12.576], [3.719, 6.478, 13.422], [3.792, 13.365, 13.429], [3.801, 20.357, 13.492], [4.632, 3.068, 13.457], [4.646, 9.915, 13.403], [4.686, 16.833, 13.485], [4.857, 22.553, 15.472], [4.801, 18.507, 15.382], [4.881, 14.27, 15.442], [4.904, 10.176, 15.674], [4.937, 26.785, 15.476], [7.594, 22.523, 14.974], [7.536, 18.484, 15.157], [7.56, 14.399, 15.124], [7.707, 10.13, 15.176], [7.632, 26.738, 15.355], [6.248, 24.686, 15.191], [6.163, 20.527, 15.266], [6.122, 16.39, 15.425], [6.282, 12.174, 14.974], [6.271, 8.089, 15.24], [3.353, 24.601, 15.37], [3.303, 20.515, 15.665], [3.33, 16.457, 15.391], [3.314, 12.273, 15.423], [3.435, 8.014, 15.241], [4.826, 24.665, 17.433], [4.848, 20.557, 17.522], [4.756, 16.366, 17.511], [4.864, 12.208, 17.399], [4.812, 8.065, 17.418], [7.598, 24.707, 17.439], [7.515, 20.509, 17.558], [7.609, 16.386, 17.474], [7.526, 12.227, 17.426], [7.654, 8.023, 17.39], [6.278, 22.628, 17.46], [6.207, 18.424, 17.418], [6.237, 14.341, 17.467], [6.305, 10.077, 17.568], [6.24, 26.789, 17.511], [3.328, 22.585, 17.39], [3.374, 18.486, 17.43], [3.362, 14.272, 17.416], [3.344, 10.176, 17.499], [3.435, 26.746, 17.506], [4.808, 22.618, 19.577], [4.808, 18.454, 19.577], [4.808, 14.29, 19.577], [4.808, 10.126, 19.577], [4.808, 26.782, 19.577], [7.609, 22.618, 19.577], [7.609, 18.454, 19.577], [7.609, 14.29, 19.577], [7.609, 10.126, 19.577], [7.609, 26.782, 19.577], [6.208, 24.7, 19.577], [6.208, 20.536, 19.577], [6.208, 16.372, 19.577], [6.208, 12.208, 19.577], [6.208, 8.044, 19.577], [3.407, 24.7, 19.577], [3.407, 20.536, 19.577], [3.407, 16.372, 19.577], [3.407, 12.208, 19.577], [3.407, 8.044, 19.577], [4.808, 24.7, 21.632], [4.808, 20.536, 21.632], [4.808, 16.372, 21.632], [4.808, 12.208, 21.632], [4.808, 8.044, 21.632], [7.609, 24.7, 21.632], [7.609, 20.536, 21.632], [7.609, 16.372, 21.632], [7.609, 12.208, 21.632], [7.609, 8.044, 21.632], [6.208, 22.618, 21.632], [6.208, 18.454, 21.632], [6.208, 14.29, 21.632], [6.208, 10.126, 21.632], [6.208, 26.782, 21.632], [3.407, 22.618, 21.632], [3.407, 18.454, 21.632], [3.407, 14.29, 21.632], [3.407, 10.126, 21.632], [3.407, 26.782, 21.632]]}, "structure_relaxed_by_DFT": {"cell_angstrom": [[5.602, 0.0, 0.0], [0.0, 20.82, 0.0], [0.0, 0.0, 27.132]], "elements": ["Si", "Si", "Si", "Si", "Si", "Si", "Pt", "Pt", "Pt", "Pt", "Pt", "Pt", "Pt", "Pt", "Pt", "Pt", "Pt", "Pt", "Si", "Si", "Si", "Si", "Si", "Si", "Si", "Si", "Si", "Si", "Si", "Si", "Pt", "Pt", "Pt", "Pt", "Pt", "Pt", "Pt", "Pt", "Pt", "Pt", "Pt", "Pt", "Si", "Si", "Si", "Si", "Si", "Si", "Si", "Si", "Si", "Si", "Si", "Si", "Pt", "Pt", "Pt", "Pt", "Pt", "Pt", "Pt", "Pt", "Pt", "Pt", "Pt", "Pt", "Si", "Si", "Si", "Si", "Si", "Si", "Zn", "Zn", "Zn", "Zn", "Zn", "Zn", "Zn", "Zn", "Zn", "Zn", "Cu", "Cu", "Cu", "Cu", "Cu", "Cu", "Cu", "Cu", "Cu", "Cu", "Zn", "Zn", "Zn", "Zn", "Zn", "Zn", "Zn", "Zn", "Zn", "Zn", "Cu", "Cu", "Cu", "Cu", "Cu", "Cu", "Cu", "Cu", "Cu", "Cu", "Zn", "Zn", "Zn", "Zn", "Zn", "Zn", "Zn", "Zn", "Zn", "Zn", "Cu", "Cu", "Cu", "Cu", "Cu", "Cu", "Cu", "Cu", "Cu", "Cu", "Zn", "Zn", "Zn", "Zn", "Zn", "Zn", "Zn", "Zn", "Zn", "Zn", "Cu", "Cu", "Cu", "Cu", "Cu", "Cu", "Cu", "Cu", "Cu", "Cu"], "positions_angstrom": [[1.821, 2.981, 5.501], [1.821, 9.921, 5.501], [1.821, 16.861, 5.501], [0.982, 6.449, 5.5], [0.982, 13.389, 5.5], [0.982, 20.329, 5.5], [2.788, 5.042, 6.463], [2.788, 11.982, 6.463], [2.788, 18.921, 6.463], [0.016, 1.569, 6.464], [0.016, 8.509, 6.464], [0.016, 15.449, 6.464], [0.04, 4.416, 6.581], [0.04, 11.356, 6.581], [0.04, 18.296, 6.581], [2.764, 0.948, 6.579], [2.764, 7.888, 6.579], [2.764, 14.827, 6.579], [3.812, 2.991, 7.358], [3.812, 9.931, 7.358], [3.812, 16.871, 7.358], [4.593, 6.46, 7.358], [4.593, 13.4, 7.358], [4.593, 20.34, 7.358], [1.74, 4.65, 8.529], [1.74, 11.59, 8.529], [1.74, 18.53, 8.529], [1.061, 1.18, 8.53], [1.061, 8.12, 8.53], [1.061, 15.06, 8.53], [2.769, 6.689, 9.333], [2.769, 13.629, 9.333], [2.769, 20.568, 9.333], [0.032, 3.218, 9.333], [0.032, 10.158, 9.333], [0.032, 17.098, 9.333], [5.558, 6.118, 9.61], [5.554, 13.067, 9.589], [5.571, 20.007, 9.618], [2.853, 2.652, 9.601], [2.832, 9.594, 9.61], [2.845, 16.531, 9.635], [3.832, 4.692, 10.491], [3.814, 11.641, 10.484], [3.867, 18.579, 10.464], [4.595, 1.231, 10.499], [4.543, 8.166, 10.436], [4.582, 15.106, 10.497], [1.803, 6.462, 11.596], [1.824, 13.399, 11.594], [1.839, 20.332, 11.62], [0.999, 2.998, 11.593], [0.998, 9.917, 11.587], [1.038, 16.871, 11.615], [2.849, 1.595, 12.368], [2.791, 8.546, 12.479], [2.862, 15.448, 12.471], [5.562, 5.064, 12.432], [5.572, 11.988, 12.317], [5.655, 18.95, 12.513], [5.666, 0.985, 12.665], [5.606, 7.874, 12.529], [5.665, 14.805, 12.642], [2.751, 4.427, 12.638], [2.746, 11.365, 12.649], [2.856, 18.282, 12.596], [3.734, 6.514, 13.395], [3.8, 13.398, 13.403], [3.841, 20.397, 13.458], [4.634, 3.082, 13.434], [4.628, 9.958, 13.373], [4.712, 16.873, 13.437], [4.861, 22.554, 15.441], [4.788, 18.475, 15.364], [4.899, 14.233, 15.421], [4.907, 10.152, 15.622], [4.937, 26.778, 15.429], [7.551, 22.479, 14.993], [7.515, 18.502, 15.182], [7.564, 14.345, 15.174], [7.693, 10.111, 15.162], [7.632, 26.704, 15.284], [6.226, 24.668, 15.179], [6.095, 20.5, 15.158], [6.133, 16.358, 15.306], [6.29, 12.15, 14.975], [6.28, 8.064, 15.215], [3.309, 24.552, 15.308], [3.315, 20.515, 15.601], [3.274, 16.45, 15.26], [3.314, 12.248, 15.355], [3.388, 7.995, 15.224], [4.796, 24.71, 17.37], [4.842, 20.589, 17.456], [4.744, 16.385, 17.404], [4.843, 12.212, 17.345], [4.799, 8.084, 17.363], [7.594, 24.745, 17.383], [7.494, 20.543, 17.458], [7.597, 16.402, 17.38], [7.538, 12.253, 17.371], [7.637, 8.045, 17.35], [6.269, 22.688, 17.412], [6.2, 18.443, 17.391], [6.227, 14.346, 17.443], [6.303, 10.107, 17.498], [6.242, 26.824, 17.442], [3.325, 22.616, 17.331], [3.374, 18.512, 17.397], [3.379, 14.296, 17.385], [3.35, 10.193, 17.441], [3.423, 26.786, 17.44], [4.799, 22.617, 19.494], [4.799, 18.453, 19.494], [4.799, 14.289, 19.494], [4.799, 10.125, 19.494], [4.799, 26.781, 19.494], [7.6, 22.617, 19.494], [7.6, 18.453, 19.494], [7.6, 14.289, 19.494], [7.6, 10.125, 19.494], [7.6, 26.781, 19.494], [6.2, 24.699, 19.494], [6.2, 20.535, 19.494], [6.2, 16.371, 19.494], [6.2, 12.207, 19.494], [6.2, 8.043, 19.494], [3.399, 24.699, 19.494], [3.399, 20.535, 19.494], [3.399, 16.371, 19.494], [3.399, 12.207, 19.494], [3.399, 8.043, 19.494], [4.799, 24.699, 21.549], [4.799, 20.535, 21.549], [4.799, 16.371, 21.549], [4.799, 12.207, 21.549], [4.799, 8.043, 21.549], [7.6, 24.699, 21.549], [7.6, 20.535, 21.549], [7.6, 16.371, 21.549], [7.6, 12.207, 21.549], [7.6, 8.043, 21.549], [6.2, 22.617, 21.549], [6.2, 18.453, 21.549], [6.2, 14.289, 21.549], [6.2, 10.125, 21.549], [6.2, 26.781, 21.549], [3.399, 22.617, 21.549], [3.399, 18.453, 21.549], [3.399, 14.289, 21.549], [3.399, 10.125, 21.549], [3.399, 26.781, 21.549]]}, "run_times": ["search of a film's placings with PET-MAD (152 atoms): 84 s on 16 vCPUs (AMD EPYC).", "r²SCAN+rVV10 relaxation of a slab, 5 runs (72 to 152 atoms): 77 to 652 s each on 16 vCPUs (AMD EPYC)."]}